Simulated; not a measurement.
{"formula": "CaGe4O9", "space_group": "C2", "property": "point defect", "of": {"defect": "interstitial H"}, "method": {"name": "HSE06 supercell at one k-point, with the atoms held where r²SCAN left them after a search in PBEsol, and corrected for its size", "program": "VASP 6.6.1, with our DFT code for the band gap and the permittivities, and pydefect 0.10.1 for the correction", "known_error": "Hydrogen's levels were 0.09 eV from measured ones on average in eight semiconductors, though in wide gaps it came out deep where a shallow state is also seen."}, "notes": ["Charges from +1 to −1 were calculated, in a supercell of 70 atoms whose images lie 10.1 Å apart. There, at one mean-value k-point, away from Γ, VASP relaxed eleven defect structures with PBEsol, and then, with r²SCAN, the best at each charge that the defect held. A relaxation stops, often at its first step in the second functional, once it is predicted to gain under 4 meV more in the first or 8 meV in the second, and that gain is counted. One that runs out of steps may have up to 50 meV left. The size correction (after Kumagai and Oba) uses a static permittivity of 11.2 to 12.0 by axis.", "Only its likeliest places were calculated, so a lower one may have been missed. Only the nearest neighbours are listed, so longer bonds may be left out.", "The remaining notes are on the crystal's structure and ground state.", "The gap in r²SCAN is typically 20 to 30% too narrow, by our tests."], "caution": "Some of these results are doubtful; see the notes after them.", "values": {"host_band_gap_eV": 5.17, "stable_charges": [1, -1], "transition_levels": [{"charges": "+1/-1", "above_valence_band_eV": 4.31, "below_conduction_band_eV": 0.85}]}, "structure": {"cell": {"a": 7.208, "b": 11.119, "c": 4.715, "beta": 116.13}, "sites": [["Ca", "2a", 0, 0, 0], ["Ge", "2a", 0, 0.6865, 0], ["Ge", "2b", 0, 0.5105, 0.5], ["Ge", "4c", 0.2249, 0.286, 0.3173], ["O", "2a", 0, 0.2295, 0], ["O", "4c", 0.1051, 0.8168, 0.8467], ["O", "4c", 0.1441, 0.5718, 0.8755], ["O", "4c", 0.2017, 0.4211, 0.4918], ["O", "4c", 0.2218, 0.6731, 0.4023]], "relaxed_in": "r²SCAN", "starting_structure": "a calculated one from the Open Quantum Materials Database"}, "ground_state": {"method": "r²SCAN", "program": "our DFT code", "energy_above_hull_meV_per_atom": 27, "magnetic_order": "none"}, "notes_on_the_results": {"notes": ["VASP then ran HSE06 on four of the defect's structures and on the perfect cell, with the atoms held. Those are the states that were stable in r²SCAN or might become so, and the hybrid hasn't tested any other charge. The valence-band top is the perfect cell's highest level, moved by r²SCAN's step from its k-point to the true top, and the gap of 5.2 eV is HSE06's by our DFT code.", "As the Fermi level rises through the gap, the defect's charge goes from +1 to −1. (+1/−1) lies 4.31 eV above the valence-band top and 0.85 eV below the conduction-band bottom. It takes more than one electron at once (negative U), and there the charge 0 lies 0.78 eV higher.", "Counting from the valence-band top, the study from r²SCAN's energies, in the same gap, has (+1/−1) at 4.20 eV.", "At a charge of +1, it has 1 O at 0.98 Å. At a charge of −1, it has 1 Ge at 1.55 Å.", "HSE06 often makes so wide a gap too narrow, by a few tenths of an eV or, in the widest, by over 2 eV, so levels may lie further from one edge or both than is given, and one just inside the true gap may be missed."]}, "run_times": {"this_property": ["Our DFT code, r²SCAN single point (14 atoms, 60 k-points): 13 s on 4 vCPUs (AMD EPYC).", "Our DFT code, HSE06 single point with band energies (14 atoms, 36 k-points, bands at 3 k-points): 48 s on 16 vCPUs (AMD EPYC).", "Our DFT code, r²SCAN single point with band energies (14 atoms, 105 k-points, bands at 4 k-points): 20 s on 4 vCPUs (AMD EPYC).", "Our DFT code, r²SCAN DFPT Γ-point phonons, permittivity and Born charges with their ground state (14 atoms, 60 k-points, further k-points of its own for the field's response): 36 s on 16 vCPUs (AMD EPYC).", "pydefect, finite-size charge corrections, 18 runs: 2 to 3 s each on 4 vCPUs (AMD EPYC), summing to 43 s.", "Its runs, timed or not, include those on the perfect crystal, and the semilocal search for the defect's structures."]}}